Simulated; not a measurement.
{"formula": "Zr3RuGa3", "space_group": "C2/m", "property": "optical response and colour of a metal", "method": {"name": "r²SCAN", "program": "dft", "known_error": "In our tests on 21 metals, its reflectance near 633 nm missed the measured one by 4 percentage points in the median, but by 19 to 28 in copper, TiN and AuAl₂, and in an earlier test by 38 in VN."}, "notes": ["The spectrum is that of independent particles, without local fields or spin–orbit coupling. The free electrons' damping isn't calculated, but taken as 0.1 eV. The transitions between bands are smeared by 0.1 eV, and their lifetimes, which would smooth peaks and dips, are left out.", "A reflectance is a flat surface's at normal incidence, and the colour is that of its mirror reflection in daylight. They and ε are means over polarisations. The film is free-standing and has that mean ε, and the sunlight is AM1.5G. The sphere is far smaller than the wavelength, and a value for a range is a mean over photon energy.", "The lowest plasmon is taken as the first energy at which ε₁ rises through zero with an ε₂ under 2, or under 5 if that zero is sharp. The strongest peak of energy loss can lie far higher. Over 8 eV ε₁ often grazes zero, so the plasmon can be many eV wide, and another zero could have counted. Its energy hasn't been tested against measurement."], "values": {"unscreened_plasma_energy_of_free_electrons_eV": 2.61, "least_unscreened_plasma_energy_over_polarisations_eV": 2.09, "polarisation_of_plasmon_and_onset": "in the direction in which the crystal conducts best", "lowest_plasmon_eV": 16.6, "interband_onset_eV": null, "reflectance_percent": {"450 nm": 46, "550 nm": 49, "633 nm": 52, "650 nm": 52}, "permittivity_at_633_nm": {"ε1": 0.69, "ε2": 18}, "interband_ε2": {"0.5 eV": 76, "0.75 eV": 39, "1 eV": 31, "1.25 eV": 25, "1.5 eV": 23, "2 eV": 18, "3 eV": 13, "5 eV": 8.4}, "colour_CIELAB": {"L*": 75, "a*": 1, "b*": 3, "C*": 3}, "sunlight_absorbed_by_an_opaque_piece_percent": 45, "daylight_through_a_10_nm_film_percent": 27, "width_of_hyperbolic_range_eV": 0.0, "absorption_of_a_small_sphere_in_water_um2_per_um3": {"400 to 700 nm": 16, "700 to 1350 nm": 5.7}, "mean_interband_ε2_from_800_to_2500_nm": 35}, "structure": {"cell": {"a": 10.301, "b": 3.97, "c": 13.406, "beta": 109.79}, "sites": [["Zr", "4i", 0.0286, 0, 0.3754], ["Zr", "4i", 0.1064, 0, 0.9224], ["Zr", "4i", 0.2416, 0, 0.2301], ["Ru", "4i", 0.2676, 0, 0.5957], ["Ga", "4i", 0.3736, 0, 0.4516], ["Ga", "4i", 0.3831, 0, 0.9263], ["Ga", "4i", 0.472, 0, 0.7716]], "relaxed_in": "r²SCAN", "starting_structure": "a calculated one from the Alexandria database"}, "ground_state": {"method": "r²SCAN", "program": "dft", "energy_above_hull_meV_per_atom": 73, "magnetic_order": "none"}, "notes_on_the_results": {"notes": ["The free electrons' plasma energy is 2.61 eV (3.1 along b, 2.5 at 7° from a and 2.1 nearly perpendicular to the ab plane). The plasmon is given for light polarised in the direction in which the crystal conducts best. That polarisation's ε₁ first rises through zero at 1.11 eV, but with an ε₂ of 29 that is too damped to count as a plasmon. The lowest zero that is sharp, or has little loss, is the plasmon at 16.60 eV.", "Up to 8 eV, the mean ε₂ of the transitions between bands has a local peak of 11 at 6.2 eV. For light polarised in the direction in which the crystal conducts best, the ε₂ of the transitions between bands is already over 1 at 0.3 eV, the lowest energy that is looked at, so no onset is given. A clear window, in which it stays under 1 just above the plasmon, is looked for only where the plasmon lies under 5 eV.", "At 633 nm, by axis, ε is −1.2 + 19i at 4° from a, 0.05 + 19i along b and 3.2 + 17i nearly perpendicular to the ab plane. Depending on the polarisation, the reflectance runs from 48 to 54%, a contrast of 6 points.", "The absorption of a small sphere of it in water has no strong, clear peak between 0.5 and 5 eV, but rises to 50 μm² per μm³ by 5 eV. The sphere's plasmon needs ε₁ near −3.5 and a small ε₂.", "From 0.94 eV to 1.44 eV, ε₁ is negative for one polarisation and positive for another, and that is the widest of several such stretches. But to count as hyperbolic it has to be larger in size than ε₂ in both, and no such range is 0.05 eV wide. Within that stretch it comes nearest at 1.20 eV, where ε is −4.4 + 24i at 5° from c and 4.6 + 26i nearly perpendicular to the bc plane."]}, "run_times": {"this_property": ["r²SCAN single point with independent-particle optics (14 atoms, 288 k-points, 144-point k-mesh for the optics, 209 bands, k·p interpolation between the k-points): 67 s on 16 vCPUs (Intel Xeon)."]}}